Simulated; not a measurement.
{"material": "Pm-3m HoTl(110) on I4₁md NbAs(103)", "family": "joints between two conductors", "design": {"substrate": "NbAs", "film": "HoTl", "fit": 1}, "method": "One abrupt interface between two stoichiometric slabs in vacuum, at 0 K, with the film strained to the substrate. Indices are on the axes of each space group's standard setting. Each crystal was relaxed beforehand in r²SCAN+rVV10 in VASP. The learned potential PET-MAD ranked its faces and endings, and with D3 chose the arrangement, and but for magnetic metals and some other magnets set the film's thinning and inner displacements and each slab's far face, which DFT holds as they are. r²SCAN+rVV10 in our DFT code (PAW, 480 eV, dipole correction) relaxed up to 6 Å on each side of the interface, and the same atoms of each slab alone, for up to three pairs of endings. The values are those of the pair with the highest work of separation less the cost of its two cuts, which is the potential's less what the bare slabs gain in DFT.", "check_against_measurements": {"summary": "The works were compared with published values for 30 pairs. The 6 pairs of solid elements, whose values rest on estimated surface energies, were 0.27 J/m² off (root mean square), but the 24 of a metal on a carbide, nitride or boride, mostly measured as liquid drops and then raised by 28% (the median by which the solid metals' calculated surface energies exceed their liquids' measured surface tensions), were 1.3 J/m² too high on average, and their differences hardly beat predicting none (1.15 against 1.26 J/m²). The work functions of 41 faces, nearly all of elements, were 0.31 eV off, and 0.11 eV too low on average. Works between other compounds, and the distance, are unchecked. About a fifth of the library was added after this comparison: most of its magnets, ordered alloys and semimetals, every crystal of over 24 atoms, and those with Pr, Nd or a noble gas.", "properties": {"work of separation": {"bar": "missed, with an error in a change of 1.18 J/m², against a bar of 0.45 and 1.44 for predicting no change", "least_change_taken_as_resolved": "1.45 J/m²"}, "contact potential": {"bar": "missed, with an error in a change of 0.41 eV, against a bar of 0.30 and 0.82 for predicting no change", "least_change_taken_as_resolved": "0.45 eV"}}}, "known_limit": "Where our DFT code holds a lanthanide's 4f shell in the core, it uses pslibrary's PAW files with an added f projector. That projector was set by agreement with VASP, so a repeat in VASP isn't wholly independent.", "warnings": ["The 4f electrons of Ho are held in the core, as for a trivalent atom, by pslibrary's PAW files with an added f projector that was set by agreement with VASP.", "Nothing tests how far the two crystals would react in time, or whether this interface could be grown. Other faces, endings or oxygen contents can give very different values."], "substrate": {"formula": "NbAs", "space_group": "I4_1md", "lattice_lengths_A": [3.454, 3.454, 11.718], "face": "(103)", "cells_in_the_ending": 1, "outer_planes_before_relaxing": "As, NbAs at 0.7 Å, Nb at 1.3 Å, As at 2.6 Å", "on_the_relaxed_bare_face": "each element's outermost atom lies at a depth of 0.0 Å for As and 0.8 Å for Nb", "bare_work_function_eV": 4.91}, "film": {"formula": "HoTl", "space_group": "Pm-3m", "lattice_lengths_A": [3.731, 3.731, 3.731], "face": "(110)", "cells_in_the_ending": 1, "outer_planes_before_relaxing": "HoTl, HoTl at 2.6 Å", "on_the_relaxed_bare_face": "each element's outermost atom lies at a depth of 0.0 Å for Tl and 0.1 Å for Ho", "note": "The lattice lengths are the unstrained crystal's, and the bare levels the strained film's.", "bare_work_function_eV": 3.78}, "fit": "4 cells of HoTl(110) on 3 of NbAs(103), with [1-1-2] along [3-3-1], in 81.0 Å² and 100 atoms; the film is strained by +4.8% and −1.8% in the plane and −2.7% along its normal", "values": {"work_of_separation_J_per_m2": 2.15, "shortest_distance_across_A": 2.72, "contact_potential_eV": -1.13}, "standard_errors": {}, "definitions": {"work_of_separation_J_per_m2": "The energy to part the interface into two relaxed slabs, with the film still strained.", "shortest_distance_across_A": "The shortest distance between an atom of the substrate and one of the film.", "contact_potential_eV": "The film's work function less the substrate's, on the bare faces that join."}, "search": ["the learned potential PET-MAD, with D3's dispersion, relaxed 32 placings, and has a work of separation of 2.34 J/m² for this one", "NbAs ends, before relaxing and in one cell of its face, in As, NbAs at 0.7 Å, Nb at 1.3 Å, As at 2.6 Å", "HoTl ends, before relaxing and in one cell of its face, in HoTl, HoTl at 2.6 Å", "the potential has no spin, and was given Y in place of Ho"], "other_endings": [], "bonding": "shortest distance across 2.72 Å (Ho–As, the film's atom first); contacts within 1.17 times their covalent radii and 0.7 Å of both atoms' shortest: Ho–As 9.9 per nm² at 2.72–3.00 Å, Tl–Nb 4.9 per nm² at 3.02–3.32 Å, Tl–As 1.2 per nm² at 3.06 Å, Ho–Nb 2.5 per nm² at 3.28 Å", "structure": {"cell_A": [[-5.18, -7.821, 0.0], [5.18, -7.821, 0.0], [0.0, 0.0, 38.4]], "symbols": "Nb Nb As As Nb Nb As As Nb Nb As As Nb Nb As As Nb Nb As As Nb Nb As As Nb Nb As As Nb Nb As As Nb Nb As As Nb Nb As As Nb Nb As As Nb Nb As As Nb Nb As As Nb Nb As As Nb Nb As As Ho Tl Ho Tl Ho Tl Ho Tl Ho Tl Ho Tl Ho Tl Ho Tl Ho Tl Ho Tl Ho Tl Ho Tl Ho Tl Ho Tl Ho Tl Ho Tl Ho Tl Ho Tl Ho Tl Ho Tl", "substrate_atoms": 60, "positions_from_the_learned_potential_A": [[0.0, -3.26, 7.42], [-1.73, -7.58, 7.71], [-1.73, -5.16, 7.11], [3.45, -9.36, 8.14], [0.0, -5.38, 9.29], [-0.0, -2.12, 10.09], [-1.73, -7.26, 10.16], [-1.73, -4.0, 10.75], [0.0, -7.74, 12.05], [0.0, -4.4, 12.7], [0.0, -1.78, 12.71], [-1.73, -6.26, 13.35], [3.45, -10.05, 14.61], [0.0, -6.7, 15.28], [0.01, -4.09, 15.27], [-0.01, -0.75, 15.9], [-1.73, -4.54, 17.17], [3.45, -8.99, 17.79], [-0.04, -6.41, 17.86], [-0.03, -3.0, 18.41], [-1.73, -11.08, 7.42], [1.73, -7.58, 7.71], [1.73, -5.16, 7.11], [-3.45, -9.36, 8.14], [3.45, -5.38, 9.29], [-1.73, -9.94, 10.09], [1.72, -7.26, 10.16], [1.73, -4.0, 10.75], [3.45, -7.74, 12.05], [-1.73, -12.22, 12.7], [-1.73, -9.6, 12.71], [1.73, -6.26, 13.35], [-3.45, -10.05, 14.61], [3.45, -6.69, 15.33], [-1.73, -11.91, 15.3], [-1.73, -8.57, 15.86], [1.72, -4.55, 17.22], [-3.42, -9.06, 17.73], [3.45, -6.41, 18.02], [-1.73, -10.9, 18.6], [1.73, -11.08, 7.42], [-0.0, -15.4, 7.71], [-0.0, -12.98, 7.11], [0.0, -9.36, 8.14], [-3.45, -5.38, 9.29], [1.73, -9.94, 10.09], [-0.0, -15.08, 10.16], [-0.0, -11.82, 10.75], [-3.45, -7.74, 12.05], [1.73, -12.22, 12.7], [1.73, -9.6, 12.71], [0.0, -14.08, 13.35], [0.0, -10.05, 14.61], [-3.46, -6.7, 15.28], [1.72, -11.92, 15.27], [1.73, -8.57, 15.9], [0.01, -12.37, 17.22], [-0.03, -9.05, 17.74], [-3.41, -6.41, 17.86], [1.75, -10.82, 18.41], [0.85, -3.28, 31.26], [3.44, -9.14, 31.29], [-1.73, -3.27, 28.58], [0.87, -1.31, 28.61], [0.86, -3.27, 25.99], [3.45, -9.13, 25.99], [-1.73, -3.45, 23.37], [-4.33, -9.08, 23.34], [1.36, -3.02, 20.77], [3.46, -9.48, 20.92], [-4.33, -7.19, 31.26], [3.44, -5.23, 31.29], [3.45, -7.18, 28.58], [0.87, -13.04, 28.61], [-4.32, -7.18, 25.99], [3.45, -5.22, 25.99], [3.45, -7.29, 23.46], [0.86, -13.13, 23.2], [0.31, -15.03, 20.08], [3.45, -5.21, 21.23], [0.85, -11.1, 31.26], [-1.74, -9.14, 31.29], [-1.73, -11.09, 28.58], [0.87, -9.13, 28.61], [0.86, -11.09, 25.99], [-1.73, -9.13, 25.99], [-1.74, -11.03, 23.6], [0.86, -9.07, 23.34], [0.36, -10.83, 20.78], [-1.73, -8.3, 20.16], [0.85, -7.19, 31.26], [-1.74, -5.23, 31.29], [-1.73, -7.18, 28.58], [0.87, -5.22, 28.61], [0.86, -7.18, 25.99], [-1.73, -5.22, 25.99], [-1.74, -7.25, 23.05], [0.86, -5.31, 23.2], [1.42, -7.21, 20.08], [-1.73, -4.99, 20.48]], "relaxed_positions_A": [[0.0, -3.26, 7.42], [-1.73, -7.58, 7.71], [-1.73, -5.16, 7.11], [3.45, -9.36, 8.14], [0.0, -5.38, 9.29], [-0.0, -2.12, 10.09], [-1.73, -7.26, 10.16], [-1.73, -4.0, 10.75], [0.0, -7.74, 12.05], [0.0, -4.4, 12.7], [0.0, -1.78, 12.71], [-1.73, -6.26, 13.35], [3.45, -10.04, 14.63], [0.01, -6.69, 15.29], [0.01, -4.08, 15.29], [-0.01, -0.73, 15.93], [-1.73, -4.51, 17.19], [3.45, -8.97, 17.83], [-0.03, -6.36, 17.87], [-0.0, -2.98, 18.43], [-1.73, -11.08, 7.42], [1.73, -7.58, 7.71], [1.73, -5.16, 7.11], [-3.45, -9.36, 8.14], [3.45, -5.38, 9.29], [-1.73, -9.94, 10.09], [1.72, -7.26, 10.16], [1.73, -4.0, 10.75], [3.45, -7.74, 12.05], [-1.73, -12.22, 12.7], [-1.73, -9.6, 12.71], [1.73, -6.26, 13.35], [-3.46, -10.03, 14.63], [3.45, -6.68, 15.33], [-1.73, -11.9, 15.32], [-1.73, -8.55, 15.89], [1.73, -4.52, 17.24], [-3.42, -9.01, 17.76], [3.45, -6.38, 18.06], [-1.73, -10.86, 18.63], [1.73, -11.08, 7.42], [-0.0, -15.4, 7.71], [-0.0, -12.98, 7.11], [0.0, -9.36, 8.14], [-3.45, -5.38, 9.29], [1.73, -9.94, 10.09], [-0.0, -15.08, 10.16], [-0.0, -11.82, 10.75], [-3.45, -7.74, 12.05], [1.73, -12.22, 12.7], [1.73, -9.6, 12.71], [0.0, -14.08, 13.35], [0.0, -10.03, 14.63], [-3.46, -6.69, 15.29], [1.72, -11.91, 15.29], [1.74, -8.55, 15.93], [-0.0, -12.34, 17.24], [-0.03, -9.01, 17.76], [-3.42, -6.36, 17.87], [1.73, -10.8, 18.43], [0.85, -3.25, 31.2], [3.44, -9.11, 31.23], [-1.73, -3.24, 28.53], [0.86, -1.29, 28.56], [0.86, -3.24, 25.94], [3.45, -9.11, 25.94], [-1.73, -3.41, 23.35], [-4.32, -9.04, 23.32], [1.37, -2.95, 20.78], [3.45, -9.41, 20.94], [-4.33, -7.16, 31.2], [3.44, -5.2, 31.23], [3.45, -7.15, 28.53], [0.86, -13.02, 28.56], [-4.32, -7.15, 25.94], [3.45, -5.2, 25.94], [3.45, -7.26, 23.38], [0.88, -13.07, 23.19], [0.3, -14.99, 20.06], [3.45, -5.14, 21.18], [0.85, -11.07, 31.2], [-1.74, -9.11, 31.23], [-1.73, -11.06, 28.53], [0.86, -9.11, 28.56], [0.86, -11.06, 25.94], [-1.73, -9.11, 25.94], [-1.73, -10.96, 23.54], [0.86, -9.04, 23.32], [0.35, -10.77, 20.78], [-1.73, -8.19, 20.13], [0.85, -7.16, 31.2], [-1.74, -5.2, 31.23], [-1.73, -7.15, 28.53], [0.86, -5.2, 28.56], [0.86, -7.15, 25.94], [-1.73, -5.2, 25.94], [-1.73, -7.2, 23.01], [0.84, -5.25, 23.19], [1.43, -7.17, 20.06], [-1.73, -4.89, 20.5]], "largest_force_eV_per_A": 0.028}, "run_times": ["structure search with the learned potential PET-MAD and D3 (100 atoms): 96 s on 16 vCPUs (AMD EPYC).", "r²SCAN+rVV10 relaxation of a slab in our DFT code, 3 runs (40 to 100 atoms): 62 to 367 s each on 16 vCPUs (Intel Xeon).", "r²SCAN+rVV10 single point of a slab in our DFT code, 3 runs (40 to 100 atoms): 55 to 513 s each on 16 vCPUs (Intel Xeon)."]}